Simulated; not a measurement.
{"formula": "Ba3NiTa2O9", "space_group": "P-3m1", "property": "the electronic and static permittivities, Born charges and optical vibrations at Γ", "method": {"name": "the dielectric response, starting from the crystal as relaxed in revPBE+D3", "program": "our DFT code", "run_in": "revPBE+D3", "as_run": ["Our DFT code calculated the response to a field and the vibrations at Γ by perturbation theory in revPBE+D3, for the relaxed crystal, in its magnetic order and averaged over that order's domains."], "by_quantity": ["birefringence: revPBE+D3, of the electrons alone, at long wavelengths; in size", "refractive index: revPBE+D3, of the electrons alone, at long wavelengths"], "in_general": "Perturbation theory gives the electronic permittivity and, except in most magnets, the Born charges. Where it can't take the ground state's functional, another stands in. Harmonic vibrations give the ions' part. Against measurements, r²SCAN's electronic permittivity was typically 5% off (HSE06's 2%), at worst 31% high or 66% low, and the top frequency 3%. Across 120 crystals, r²SCAN's static permittivity was typically 4% off below 20, and 21% above. Our DFT code gives the electrons' response and force constants. A repeat uses VASP. Our own scripts take slopes where runs give only forces or Berry phases, impose symmetry and sum rules, find the modes, and apply Gonze and Lee's formulas."}, "notes": ["Our DFT code calculated the response to a field and the vibrations at Γ by perturbation theory in revPBE+D3, for the relaxed crystal, in its magnetic order and averaged over that order's domains."], "values": {"electronic_permittivity": 5.33, "static_permittivity": 28.4, "refractive_index": 2.309, "birefringence": 0.007, "lowest_optical_vibration_at_Γ_in_cm⁻¹": 95, "highest_vibration_at_Γ_without_the_longitudinal_shift_in_cm⁻¹": 793, "highest_vibration_at_Γ_with_the_longitudinal_shift_in_cm⁻¹": 793}, "structure": {"cell": {"a": 5.764, "c": 7.096}, "sites": [["Ba", "1a", 0, 0, 0], ["Ba", "2d", "1/3", "2/3", 0.3394], ["Ni", "1b", 0, 0, 0.5], ["Ta", "2d", "1/3", "2/3", 0.8229], ["O", "3e", 0.5, 0, 0], ["O", "6i", 0.1705, 0.8295, 0.6742]], "relaxed_in": "revPBE+D3", "starting_structure": "a measured one from the Crystallography Open Database"}, "notes_on_the_results": {"notes": ["Electronic permittivity ε∞, with the ions held: 5.34 in the plane of a and b and 5.31 along c, with a mean of 5.33. Well below the gap and above the vibrations, the mean gives a refractive index of 2.309, and the birefringence is 0.007, with the lower index for a field along c.", "Born charges in e, as means over directions: Ba1 +2.84 (principal values +2.52, +3.00 and +3.00), Ba2 +2.86, Ni +2.32, Ta +6.92, O1 −3.08 (principal values −5.43, −1.93 and −1.88), O2 −2.58 (principal values −4.04, −1.86 and −1.84).", "Static permittivity, with the ions free and the cell held: 30.0 in the plane of a and b and 25.3 along c, with a mean of 28.4. Of the 23.1 that the ions add to the mean, 7.54 comes from the vibration at 227 cm⁻¹ (kinetic energy 63% O and 35% Ni), 3.48 from that at 217 cm⁻¹ (36% O, 35% Ni and 27% Ta) and 3.12 from that at 271 cm⁻¹ (68% O and 28% Ta). The lowest vibration that adds 0.1 or more is at 95 cm⁻¹ (90% Ba), and adds 0.16. The polar vibrations' mean frequency, weighted by what each adds and taken over inverse squares, is 189 cm⁻¹.", "Optical vibrations at Γ, without the longitudinal shift, run from 95 to 793 cm⁻¹, and number 42. The lowest one's kinetic energy is 90% Ba, and the highest one's 100% O. With the field that a long polar wave brings, the highest frequency in any direction is 793 cm⁻¹."]}, "run_times": {"this_calculation": ["Our DFT code, revPBE+D3 DFPT Γ-point phonons, permittivity and Born charges with their ground state (30 atoms, 36 k-points, 144-point k-mesh for the field's response in a reduced basis, spin-polarised): 64 min on 16 vCPUs (Intel Xeon)."]}}